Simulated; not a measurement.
{"formula": "La3BeCrS7", "space_group": "P6_3", "property": "relaxed structure and formation energy", "method": {"name": "r²SCAN", "program": "dft", "known_error": "On compounds other than oxides and halides in our tests, it missed measured formation enthalpies by 0.06 eV per atom and volumes by 1.6% on average. Its competing phases and elements may have used any of our builds. Put on one zero, their energies agreed within 0.13 meV per atom in nine of ten, but about one magnetic run in fifty ended in another state."}, "notes": ["The hull is built from a list of measured and predicted phases of these elements, in the same method. Most of those were relaxed by a learned potential and then loosely by DFT, which in a few left the potential's cell as it was.", "In our tests the cohesive energies of 22 transition metals missed by 0.4 eV per atom on average, and a compound carries its elements' errors in proportion.", "A label such as S1 counts that element's sites, in the structure's order.", "Our list of phases has no other structure of this formula, so none was compared.", "r²SCAN can choose the wrong magnetic order, or give one to a crystal that really has none."], "caution": "Some of these results are doubtful; see the notes after them.", "structure": {"cell": {"a": 10.161, "c": 6.004}, "sites": [["La", "6c", 0.1422, 0.3907, 0], ["Be", "2b", "1/3", "2/3", 0.4135], ["Cr", "2a", 0, 0, 0.3019], ["S", "2b", "1/3", "2/3", 0.7632], ["S", "6c", 0.0794, 0.2153, 0.5557], ["S", "6c", 0.1117, 0.5914, 0.2857]], "relaxed_in": "r²SCAN", "before_relaxation": {"source": "a calculated one from the Materials Project", "space_group": "P6_3", "cell": {"a": 10.17, "c": 5.975}, "sites": [["La", "6c", 0.1367, 0.3893, 0], ["Be", "2b", "1/3", "2/3", 0.4134], ["Cr", "2a", 0, 0, 0.2697], ["S", "2b", "1/3", "2/3", 0.7649], ["S", "6c", 0.0746, 0.2158, 0.5196], ["S", "6c", 0.1127, 0.594, 0.2841]]}}, "values": {"formation_energy_eV_per_atom": -1.977, "energy_above_hull_meV_per_atom": 25, "cohesive_energy_eV_per_atom": 5.29, "band_gap_eV": 1.53, "gap_is_direct": false, "least_direct_gap_eV": 1.54, "density_g_per_cm3": 4.34, "volume_Å3_per_atom": 22.37, "magnetic_order": "antiferromagnetic", "kind_of_order_is_decided_in_this_method": true, "net_moment_μB_per_formula_unit": 0.0, "dimensions_of_bonding": 3, "is_polar": true, "nearest_neighbours_Å": {"Be–S": 2.1, "Cr–S": 2.42, "La–S": 2.8}, "neighbours": {"La": "8 S (7 at 2.80 to 3.09 and 1 at 3.69 Å), 1 Be at 3.51 Å and 1 Cr at 3.68 Å [1 more S at 4.38 Å]", "Be": "4 S (1 at 2.10 and 3 at 2.13 Å) [BeS₄ tetrahedron]", "Cr": "6 S (3 at 2.42 and 3 at 2.45 Å) and 2 Cr at 3.00 Å [CrS₆ octahedron, angles 85 to 94°]", "S1": "1 Be at 2.10 Å and 3 La at 2.87 Å", "S2": "2 Cr at 2.42 and 2.45 Å (76° apart) and 4 La (3 at 3.03 to 3.09 and 1 at 3.69 Å)", "S3": "1 Be at 2.13 Å and 3 La (1 at 2.80, 1 at 2.91 and 1 at 2.97 Å)"}, "lowest_mixture_of_other_formulas": [{"formula": "La2S3", "space_group": "Pnma", "share_of_atoms": 0.417, "formation_energy_eV_per_atom": -2.517, "structure_is_from": "the Materials Project"}, {"formula": "LaCrS3", "space_group": "Pnma", "share_of_atoms": 0.417, "formation_energy_eV_per_atom": -1.802, "structure_is_from": "the Materials Project"}, {"formula": "BeS", "space_group": "F-43m", "share_of_atoms": 0.167, "formation_energy_eV_per_atom": -1.222, "structure_is_from": "the Materials Project"}], "energy_above_that_mixture_meV_per_atom": 25}, "notes_on_the_results": {"notes": ["DFT reaches this structure both by itself and after a learned potential has taken the relaxation's first steps. No distortion of lower symmetry was looked for, except any that an order of spins or orbitals brings, so the crystal may be unstable against one.", "Through its 8 S, La shares faces with 2 La and 2 Cr, edges with 4 La and 1 Be, and corners with 6 La, 2 Be and 2 Cr. Through its 4 S, Be shares edges with 3 La, and corners with 6 La. Through its 6 S, Cr shares faces with 6 La and 2 Cr, and corners with 6 La.", "The formation energy is relative to double hcp La, hcp Be, antiferromagnetic bcc Cr and orthorhombic S₈.", "The relaxed crystal is itself among the listed phases, one from the Materials Project, and the Materials Project or the COD lists a sample in its space group.", "The band gap is indirect, from Γ to a point near k = (0, 0, 0.06). At their nearest, the two edges' k-points lie 0.06 Å⁻¹ apart. The least direct gap lies at Γ. Here k is in the reciprocal axes of the conventional cell.", "Without a U, the gap in r²SCAN of a compound with moments on an open d shell can be several times too narrow."]}, "run_times": {"relaxation_and_ground_state": ["The learned potential PET-OMat, first guess at the structure, which DFT may not use (24 atoms): 9 s on 4 vCPUs (AMD EPYC).", "r²SCAN single point, 2 runs (24 atoms, 36 k-points, spin-polarised): 3 s each on one H100 GPU.", "r²SCAN single point, 4 runs (24 atoms): from 17 s (36 k-points, light settings) to 2.3 min (96 k-points, spin-polarised) on 4 vCPUs, summing to 5.0 min.", "r²SCAN single point, 6 runs (spin-polarised, light settings): from 14 s (24 atoms, 36 k-points) to 45 s (48 atoms, 32 k-points) on 16 vCPUs (AMD EPYC), summing to 2.9 min.", "r²SCAN relaxation, 3 runs (spin-polarised): from 21 s (24 atoms, 16 k-points, 5 steps) to 76 s (48 atoms, 12 k-points, 5 steps) on 16 vCPUs (AMD EPYC), summing to 2.1 min.", "r²SCAN relaxation (24 atoms, 36 k-points, spin-polarised, 6 steps): 2.1 min on 4 vCPUs (Intel Xeon 6975P-C).", "r²SCAN relaxation (48 atoms, 18 k-points, spin-polarised, 5 steps): 5 s on one H100 GPU.", "r²SCAN single point with band energies (24 atoms, 96 k-points, bands at 32 k-points, spin-polarised): 5 s on one H100 GPU.", "r²SCAN single point with band energies (24 atoms, 96 k-points, bands at 13 k-points, spin-polarised): 30 s on 16 vCPUs (AMD EPYC).", "Together these used 2.0 vCPU-hours and 16 s of an H100."]}}